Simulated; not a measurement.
{"film": "amorphous GeSe₂", "guest": "K", "charge": "+1", "method": "Plane-wave PAW DFT in our DFT code, at Γ, in fixed periodic cells with one added atom of the guest. Many starts were proposed by a learned potential, and r²SCAN found every structure here, with a cutoff of 330 eV, coarse grids and a held total spin. Energies are single points at those structures, with a free spin and the program's search for lower electronic states, in r²SCAN, r²SCAN+rVV10 and PBEsol at 570 eV, and in HSE06 and DD-PBE0 at 510 eV. (The cutoffs are smooth, and the program's warnings quote their upper ends, 10% higher.) Another method may prefer another site, spin or path than r²SCAN's. DD-PBE0 is PBE0 with 1/ε∞ of exact exchange, here 0.18. A full shell with a wide gap was tested for a magnetic state only in r²SCAN. There is no spin–orbit coupling, and no thermal or zero-point term. A cell's highest filled and lowest empty Kohn–Sham levels are given where they lie at the guest, shifted for its images, which can put them outside the gap.", "cells": "The film is modelled by 6 periodic cells, with no surface, which were chosen from 10 for a low energy and a wide gap. First a learned NEP potential quenched them from the melt at a median rate of about 0.5 K/ps under 0.3 GPa, and the learned PET-MAD-S 1.6 annealed those. r²SCAN, in an earlier build of our DFT code, then aged each by keeping whichever of over 100 local disturbances lowered it, and r²SCAN+rVV10 relaxed it to zero stress. This record uses 3 of them. ", "check_against_measurements": "This film and charge haven't been checked. In the method's main check, which it missed, singly charged ions' barriers in SiO₂ and As₂Se₃ were about a quarter too low. Six looser comparisons were from 56% too low to 31% too high, and four disputed or doubtful measurements were missed by factors of 2 to 9.", "known_errors": "Cells' barriers scatter by a median 21% of their mean. A missed chain leaves a barrier too high, and a missed site too low. Searched twice as hard from another seed, 11 barriers under 2.8 eV moved by a mean of 7% (37% at worst). Higher ones are usually too high: 11 moved by a mean of 12% (39% at worst), mostly downwards. The RPA, at r²SCAN's structures, differed from 113 full shells' barriers by a mean of 4%, and VASP's r²SCAN from 14 barriers by 1%. In cells four times as large, 9 barriers at charge +1 moved by a mean of 1.4%, and 3 other saddles weren't found again. Real films have rarer and deeper traps, and other defects, than a few small cells do.", "film_alone": {"atoms_in_a_cell": {"Ge": 34, "Se": 68}, "density_g_per_cm3": 4.15, "r²SCAN_permittivity_at_Γ_as_a_median_of_three_cells": {"static": 7.86, "optical": 5.7}, "flaws_summed_over_these_cells": {"Ge with 2 bonds": 5, "Ge with 3 bonds": 3, "Se with 3 bonds": 4, "Se with 1 bonds": 1}}, "definitions": "A cell's barrier is the highest top on the lowest chain of hops found that takes the guest from its lowest site to a site at least 10 Å away, and counts from the lowest site. The search, in r²SCAN, pulled the guest from the low sites in many directions, ran elastic bands between some of them, converged the saddles that mattered, and relaxed to both sides of each. The other methods were run only at the first site and r²SCAN's one or two highest tops, so they can miss their own highest. It's that atom's own barrier, with no field and no other defect. The charge is the whole cell's, and the barrier has no correction for its images. The film's strain energy is that of its atoms as they stand, with the guest taken away, over the untouched film. Its lasting change compares the last site with the first, each emptied and relaxed. Two of the film's atoms count as bonded up to 0.33 Å over their covalent radii's sum, unless both are Si, Ge, B or P and they share two or more N, O or C neighbours. A bond is listed as broken or made only if their distance also changes by over 0.5 Å, and a metal's contacts with metals, Si or Ge aren't listed.", "this_charge's_mean_energy_over_the_stablest_at_mid-gap_eV": {"r²SCAN": 0.0, "HSE06": 0.0}, "mean_barrier_eV": {"r²SCAN": 0.88, "r²SCAN+rVV10": 0.88, "PBEsol": 0.69, "HSE06": 0.87, "DD-PBE0": 0.86}, "methods_spread_percent_of_r²SCAN's": 22, "methods_agree_on_the_cells'_order": true, "rates": {"about": "log₁₀ of the rate a second of such a move, from each method's mean barrier, with an assumed prefactor of 10¹³ a second, no field, and the film and the charge unchanged. An error of 0.2 eV is 1.5 powers of ten at 400 °C.", "100 °C": {"r²SCAN": 1.1, "r²SCAN+rVV10": 1.1, "PBEsol": 3.7, "HSE06": 1.2, "DD-PBE0": 1.4, "r²SCAN's_slowest_and_fastest_cells": [0.1, 3.2]}, "400 °C": {"r²SCAN": 6.4, "r²SCAN+rVV10": 6.4, "PBEsol": 7.8, "HSE06": 6.5, "DD-PBE0": 6.6, "r²SCAN's_slowest_and_fastest_cells": [5.9, 7.6]}}, "by_cell": {"cell 1": {"search": "89 pulls and 4 bands met 25 sites and 6 converged saddles, in 4,555 force calls, of which the last 3,749 gained little or nothing.", "barrier_eV": {"r²SCAN": 0.95, "r²SCAN+rVV10": 0.95, "PBEsol": 0.69, "HSE06": 0.9, "DD-PBE0": 0.91}, "r²SCAN": {"lowest_site": {"film's_bonds_changed": "none", "neighbours_Å": "Se 3.39, Se 3.45, Se 3.50, Se 3.58, Se 3.61, Se 3.63, Se 3.70", "guest's_Bader_charge_e": 0.86, "cell's_moment_μB": 0, "film's_strain_energy_eV": 0.1, "atoms_within_3.6_Å_of_the_guest_xyz": "Se 0.81 0.44 3.26; Se -1.52 -2.87 1.16; Se -1.07 2.63 -2.05; Se 2.62 2.35 -0.67"}, "highest_top": {"distance_from_the_lowest_site_Å": 8.4, "film's_bonds_changed_since_then": "none", "neighbours_Å": "Se 3.07, Se 3.09, Se 3.14, Se 3.25, Se 3.31, Se 3.48", "guest's_Bader_charge_e": 0.82, "cell's_moment_μB": 0, "film's_strain_energy_eV": 0.59, "atoms_within_3.6_Å_of_the_guest_xyz": "Se -1.30 1.22 2.50; Se 1.94 0.37 -2.38; Se 2.23 -2.16 0.52; Se -1.34 2.87 -0.76; Se -1.67 -2.84 0.31; Se -2.99 1.25 -1.27"}, "hops": [{"top_eV": 0.95, "neighbours_at_the_top_Å": "Se 3.07, Se 3.09, Se 3.14, Se 3.25, Se 3.31, Se 3.48", "next_site_eV": 0.55, "neighbours_there_Å": "Se 3.08, Se 3.16, Se 3.29, Ge 3.38, Se 3.55, Se 3.64, Se 3.71, Se 3.73", "guest_moves_Å": 11.1, "film's_largest_move_Å": 1.0, "lesser_sites_passed": 2}], "film's_bonds_changed_at_the_end": "none", "lasting_change_in_the_film_eV": -0.15}}, "cell 2": {"search": "159 pulls and 5 bands met 26 sites and 16 converged saddles, in 7,850 force calls, until nothing was left to try.", "barrier_eV": {"r²SCAN": 0.95, "r²SCAN+rVV10": 0.94, "PBEsol": 0.77, "HSE06": 0.97, "DD-PBE0": 0.96}, "r²SCAN": {"lowest_site": {"film's_bonds_changed": "none", "neighbours_Å": "Se 3.40, Se 3.44, Se 3.50, Se 3.59, Se 3.60, Se 3.61, Se 3.80", "guest's_Bader_charge_e": 0.87, "cell's_moment_μB": 0, "film's_strain_energy_eV": 0.07, "atoms_within_3.6_Å_of_the_guest_xyz": "Se 1.13 -1.35 2.91; Se 0.32 3.42 0.19; Se -1.88 1.58 -2.49; Se 2.62 -2.21 -1.07; Se 0.66 -0.09 -3.54"}, "highest_top": {"distance_from_the_lowest_site_Å": 5.7, "film's_bonds_changed_since_then": "none", "neighbours_Å": "Se 3.12, Se 3.18, Se 3.29, Se 3.29, Se 3.48, Ge 3.56", "guest's_Bader_charge_e": 0.84, "cell's_moment_μB": 0, "film's_strain_energy_eV": 0.5, "atoms_within_3.6_Å_of_the_guest_xyz": "Se 2.34 -1.83 0.96; Se -1.62 2.60 -0.82; Se -1.47 -0.92 -2.79; Se 1.63 1.76 2.26; Se -2.97 -1.71 0.58; Ge -2.84 0.87 -1.95"}, "hops": [{"top_eV": 0.95, "neighbours_at_the_top_Å": "Se 3.12, Se 3.18, Se 3.29, Se 3.29, Se 3.48, Ge 3.56", "next_site_eV": 0.34, "neighbours_there_Å": "Se 3.21, Se 3.33, Se 3.35, Se 3.36, Se 3.37, Se 3.45, Se 3.62, Ge 3.68", "guest_moves_Å": 6.6, "film's_largest_move_Å": 0.5, "lesser_sites_passed": 1}, {"top_eV": 0.71, "neighbours_at_the_top_Å": "Se 3.12, Se 3.19, Se 3.23, Se 3.30, Se 3.57", "next_site_eV": 0.39, "neighbours_there_Å": "Se 3.19, Se 3.36, Se 3.36, Se 3.52, Se 3.53, Se 3.67, Se 3.67", "guest_moves_Å": 9.1, "film's_largest_move_Å": 0.6, "lesser_sites_passed": 2}], "film's_bonds_changed_at_the_end": "none", "lasting_change_in_the_film_eV": 0.0}}, "cell 3": {"search": "151 pulls and 9 bands met 34 sites and 8 converged saddles, in 6,310 force calls, of which the last 3,697 gained little or nothing.", "barrier_eV": {"r²SCAN": 0.73, "r²SCAN+rVV10": 0.75, "PBEsol": 0.62, "HSE06": 0.72, "DD-PBE0": 0.71}, "r²SCAN": {"lowest_site": {"film's_bonds_changed": {"broken": {"Ge–Se": 1}, "made": {"Ge–Se": 1}}, "neighbours_Å": "Se 3.24, Se 3.43, Se 3.60, Se 3.64, Se 3.65", "guest's_Bader_charge_e": 0.86, "cell's_moment_μB": 0, "highest_filled_level": {"share_on_the_guest": 0.01}, "film's_strain_energy_eV": 0.22, "atoms_within_3.6_Å_of_the_guest_xyz": "Se -1.76 0.27 -2.71; Se 1.95 -1.49 2.41; Se 1.34 2.15 2.55"}, "highest_top": {"distance_from_the_lowest_site_Å": 8.8, "film's_bonds_changed_since_then": {"broken": {"Ge–Se": 2}, "made": {"Ge–Se": 2}}, "neighbours_Å": "Se 3.15, Se 3.20, Se 3.21, Se 3.81", "guest's_Bader_charge_e": 0.85, "cell's_moment_μB": 0, "film's_strain_energy_eV": 0.52, "atoms_within_3.6_Å_of_the_guest_xyz": "Se 1.49 -2.77 0.21; Se -0.98 2.42 -1.85; Se -1.71 0.92 2.55"}, "hops": [{"top_eV": 0.63, "neighbours_at_the_top_Å": "Se 3.44, Se 3.48, Se 3.58, Se 3.60, Se 3.68", "next_site_eV": 0.24, "neighbours_there_Å": "Se 3.41, Se 3.47, Se 3.51, Se 3.62, Se 3.62", "guest_moves_Å": 4.7, "film's_largest_move_Å": 1.4, "lesser_sites_passed": 1}, {"top_eV": 0.41, "top_is": "the highest point of a pull or a band, as no saddle converged", "neighbours_at_the_top_Å": "Se 3.38, Se 3.40, Se 3.58, Se 3.60, Se 3.60", "next_site_eV": 0.04, "neighbours_there_Å": "Se 3.32, Se 3.48, Se 3.52, Se 3.59, Se 3.66", "guest_moves_Å": 0.6, "film's_largest_move_Å": 1.6}, {"top_eV": 0.73, "neighbours_at_the_top_Å": "Se 3.15, Se 3.20, Se 3.21, Se 3.81", "next_site_eV": 0.4, "neighbours_there_Å": "Se 3.23, Se 3.28, Se 3.28, Se 3.33, Se 3.47, Se 3.50, Se 3.79", "guest_moves_Å": 6.2, "film's_largest_move_Å": 0.4}], "film's_bonds_changed_at_the_end": {"broken": {"Ge–Se": 2}, "made": {"Ge–Se": 2}}, "lasting_change_in_the_film_eV": -0.08}}}, "doubts": ["Some of these results are doubtful; see the notes after them."], "notes_on_the_results": {"doubts": ["At the lowest site in cell 3, the guest binds to or undoes a flaw of the cell's own (Se with 1 bonds), which may hold some of the charge, and may be rarer in a real film."]}, "run_times": ["further relaxations at one charge, in r²SCAN at the searches' cutoff, in our DFT code, 3 runs (103 atoms): 69 to 85 s each on one H100.", "a stretch of the search for hops, in r²SCAN at the searches' cutoff, in our DFT code, 3 runs (103 atoms): 574 to 982 s each on one H100.", "single points in r²SCAN, with the search for lower states, in our DFT code, 8 runs (102 to 103 atoms): 267 to 1,066 s each on 8 vCPUs (AMD EPYC 9755).", "single points in r²SCAN, then r²SCAN+rVV10, then PBEsol, with the search for lower states, in our DFT code, 7 runs (103 atoms): 382 to 541 s each on 8 vCPUs (AMD EPYC 9755).", "single points in HSE06, then DD-PBE0, with the search for lower states, in our DFT code, 6 runs (103 atoms): 52 to 62 s each on one H100.", "relaxations of the film with the guest taken out, in r²SCAN at the searches' cutoff, in our DFT code, 3 runs (102 atoms): 365 to 484 s each on 4 vCPUs (AMD EPYC 9755).", "single points in HSE06, then DD-PBE0, with the search for lower states, in our DFT code (103 atoms): 2,687 s on 16 vCPUs (Intel Xeon 6975P-C)."]}